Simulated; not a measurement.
{"formula": "Hf2N", "space_group": "Pnnm", "property": "electric field gradients and quadrupole couplings", "method": {"name": "r²SCAN", "program": "dft", "known_error": "In our tests on 74 crystals, 83 quadrupole couplings of various elements lay typically 10% from the measured ones, and within 25% four times in five, though small ones can be far off."}, "notes": ["The gradients are for atoms at rest. Vzz is the tensor's principal value of largest size. A coupling is the size of eQVzz/h, for the isotope's tabulated quadrupole moment Q (Stone, IAEA, INDC(NDS)-0833, 2021).", "Spin–orbit coupling is left out, which can move the gradients at and beside Hf. In our tests it moved some heavy elements' by next to nothing, and Bi's in Bi₂Se₃ by over half."], "caution": "Some of these results are doubtful; see the notes after them.", "structure": {"cell": {"a": 5.185, "b": 5.489, "c": 3.229}, "sites": [["Hf", "4g", 0.2689, 0.3227, 0], ["N", "2a", 0, 0, 0]], "relaxed_in": "r²SCAN", "starting_structure": "a calculated one from the Open Quantum Materials Database"}, "values": {"sites": {"Hf": {"Vzz_1e21_V_per_m2": 19.2, "asymmetry": 0.31, "isotope": "177Hf", "quadrupole_coupling_size_MHz": 1567, "highest_NQR_line_MHz": 333}, "N": {"Vzz_1e21_V_per_m2": 0.35, "asymmetry": 0.18, "Vzz_axis": "at 59° to its shortest bond (to Hf)", "isotope": "14N", "quadrupole_coupling_size_MHz": 0.171, "highest_NQR_line_MHz": 0.136}}}, "ground_state": {"method": "r²SCAN", "program": "dft", "energy_above_hull_meV_per_atom": 5, "magnetic_order": "none"}, "notes_on_the_results": {"notes": ["By Löwdin's projections, N's p orbital along the axis of Vzz holds 1.38 electrons, and the two across it 1.40 each on average. These counts move charge from anions to cations, so they compare only between sites with like neighbours, and to about 0.03 electron. In our tests an imbalance of under 0.2 electron followed the gradient poorly.", "At Hf, a coarser mesh of k-points may change the gradient by up to a quarter, or by 0.04 × 10²¹ V/m² where it is small."]}, "run_times": {"this_property": ["r²SCAN single point with electric field gradients (6 atoms, 4,356 k-points): 17 s on 16 vCPUs (AMD EPYC).", "r²SCAN single point with electric field gradients (6 atoms, 2,016 k-points): 35 s on 4 vCPUs (AMD EPYC).", "r²SCAN single point (6 atoms, 924 k-points): 26 s on 4 vCPUs (AMD EPYC).", "Together these used 8.6 vCPU-minutes."]}}